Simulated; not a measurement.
{"formula": "Ca2CdO3", "space_group": "Immm", "property": "spin–orbit splittings at the band edges", "method": {"name": "r²SCAN with spin–orbit coupling", "program": "dft", "known_error": "In our tests on 11 semiconductors with no atom heavier than tellurium, r²SCAN's split-off energies were typically 5% under the measured ones (in Carrier and Wei, arXiv:cond-mat/0403409), while its gaps are usually too narrow, and its spin splittings have had only one test against measurement (Sakano et al., arXiv:1205.3005)."}, "notes": ["The bands, and so the gap, were made self-consistent with spin–orbit coupling, with no atom moved.", "The crystal has an inversion, which with time reversal keeps every level twofold, so no band's spins are split.", "Coordinates of k are in the reciprocal axes of the conventional cell.", "The remaining notes are on the crystal's structure and ground state.", "The gap in r²SCAN is typically 20 to 30% too narrow, by our tests."], "values": {"r²SCAN_gap_without_the_coupling_eV": 2.73, "r²SCAN_gap_with_the_coupling_eV": 2.72, "valence_top_at": "zone-boundary point k = (0, 0.5, 0.5)", "conduction_bottom_at": "Γ", "valence_spin_splitting_meV": 0, "valence_spin_splitting_coefficient_α_eV_Å": 0, "conduction_spin_splitting_meV": 0, "conduction_spin_splitting_coefficient_α_eV_Å": 0}, "structure": {"cell": {"a": 3.377, "b": 4.767, "c": 10.043}, "sites": [["Ca", "4i", 0, 0, 0.335], ["Cd", "2a", 0, 0, 0], ["O", "2d", 0.5, 0, 0.5], ["O", "4j", 0.5, 0, 0.1681]], "relaxed_in": "r²SCAN", "starting_structure": "a calculated one from the Alexandria database"}, "ground_state": {"method": "r²SCAN", "program": "dft", "energy_above_hull_meV_per_atom": 0, "magnetic_order": "none"}, "notes_on_the_results": {"notes": ["Without the coupling, neither edge is a threefold level that lies clear of the other bands, so no split-off energy is given."]}, "run_times": {"this_property": ["r²SCAN+SOC single point with band energies (6 atoms, 120 k-points, with a search for the band edges over many further k-points): 5 s on 16 vCPUs (AMD EPYC)."]}}